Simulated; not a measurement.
{"material": "amorphous Zr₀.₉Ba₀.₁O₁.₃₈N₀.₃₅ on GaN", "family": "amorphous insulators on GaN and silicon carbide", "design": {"channel": "GaN", "host": "Zr", "guest": "Ba", "share": 0.1, "nitrogen": 0.2}, "what": "one cell of amorphous Zr₀.₉Ba₀.₁O₁.₃₈N₀.₃₅", "formula": "Ba4Zr33N12O52", "method": "Quenched from the melt with the learned potential PET-MAD, which also gave the vibrations, and relaxed with its cell in r²SCAN (our DFT code). The gap with vibrations is from one snapshot, so its difference from the gap at rest is noisy. A gap is at Γ. It passes over one filled level for every 20 anions, and up to as many empty ones that are spread over fewer than ten atoms. The optical permittivity is from r²SCAN in VASP.", "check_against_measurements": {"summary": "Barriers for holes were compared with 18 photoemission values from three groups, mostly of simple oxides on GaN. A change of insulator within one group's values was 0.63 eV off, against 1.03 eV for predicting no change, but among the metal oxides alone it was hardly better than predicting no change. Barriers for electrons failed the same check (1.6 eV off, no better than no change), and oxynitrides, the interface's own dipole and the other properties are unchecked.", "properties": {"barrier for holes": {"bar": "missed, with an error in a change of 0.63 eV, where 0.5 was allowed and predicting no change gives 1.03", "least_change_taken_as_resolved": "0.65 eV"}}, "failed": {"barrier for electrons": "an error in a change of 1.63 eV, against a bar of 0.50 and 1.60 for predicting no change"}}, "known_limit": "Against 12 measured cases on GaN and SiC, ten of this method's conduction edges were within about 0.8 eV, as often high as low. MgO's was about 3 eV too low, and that of an oxide of Al and Ti 1.5 eV too high. So a change in the barrier for electrons between insulators was no better than predicting none.", "caveats": ["By our own rule, a cell is partly crystallised if its cations' strongest Bragg peak is over half a perfect crystal's. Glassy ones have 0.15 to 0.4 of it, and some lie between.", "The hybrid's gaps of these glasses can miss those of real films by about 2 eV either way. Silica's is 9.9 eV against a measured 8.9 (Afanas'ev and Stesmans, 2000), and MgO's barriers on GaN are 2.3 eV for holes and 0.1 for electrons, against a measured 1.2 and 2.8 (Supardan and colleagues, 2019)."], "quench_ps": 13.8, "partly_crystallised": false, "density_g_cm3": 5.163, "optical_permittivity_zz": 4.7, "gap_ev": {"r2scan": 3.396, "hse06": 4.244, "dielectric_dependent_pbe0": 4.699, "dielectric_dependent_pbe0_with_vibrations": 4.262}, "cations": {"Ba": {"anions_around": 6.0, "median_bond_angstrom": 2.727}, "Zr": {"anions_around": 6.061, "median_bond_angstrom": 2.14}}, "largest_force_left_ev_angstrom": 0.032, "structure_from_learned_potential": {"lattice_angstrom": [[11.373, 0.0, 0.0], [0.0, 11.373, 0.0], [0.0, 0.0, 11.373]], "sites_fractional": [["O", 0.3345, 0.0808, 0.8751], ["Zr", 0.4941, 0.2155, 0.3662], ["Zr", 0.6651, 0.9988, 0.462], ["Zr", 0.8325, 0.7479, 0.0435], ["O", 0.3666, 0.7985, 0.8853], ["O", 0.3072, 0.8294, 0.372], ["O", 0.7346, 0.8983, 0.0163], ["Zr", 0.8939, 0.992, 0.2812], ["Zr", 0.278, 0.7513, 0.7379], ["Zr", 0.2996, 0.9332, 0.9733], ["O", 0.8637, 0.1984, 0.6447], ["N", 0.4386, 0.5484, 0.0026], ["Zr", 0.6904, 0.3046, 0.934], ["Zr", 0.3006, 0.3534, 0.2028], ["O", 0.6808, 0.6776, 0.9491], ["O", 0.0626, 0.0329, 0.6052], ["O", 0.5337, 0.5903, 0.2332], ["O", 0.9068, 0.4856, 0.3501], ["Zr", 0.6349, 0.9965, 0.1163], ["N", 0.1874, 0.5004, 0.0382], ["Zr", 0.3647, 0.9335, 0.5214], ["Ba", 0.5877, 0.897, 0.8243], ["O", 0.9315, 0.5789, 0.1019], ["O", 0.981, 0.1503, 0.3173], ["N", 0.1129, 0.6666, 0.7534], ["Zr", 0.3855, 0.9273, 0.2407], ["O", 0.7885, 0.399, 0.7831], ["Zr", 0.0332, 0.5816, 0.6045], ["O", 0.704, 0.3966, 0.0838], ["Zr", 0.0893, 0.8345, 0.1524], ["N", 0.6326, 0.148, 0.0243], ["O", 0.0205, 0.4279, 0.8811], ["Zr", 0.3081, 0.6164, 0.1022], ["O", 0.864, 0.96, 0.4638], ["O", 0.5801, 0.5143, 0.6867], ["N", 0.038, 0.7074, 0.4545], ["O", 0.2819, 0.0721, 0.2619], ["Zr", 0.2021, 0.0711, 0.733], ["O", 0.0788, 0.9443, 0.3181], ["O", 0.3649, 0.3331, 0.3907], ["N", 0.3092, 0.0812, 0.5939], ["Zr", 0.222, 0.6477, 0.3929], ["Zr", 0.0439, 0.5815, 0.9674], ["O", 0.4345, 0.8281, 0.6476], ["O", 0.2892, 0.8094, 0.126], ["O", 0.2991, 0.3835, 0.8116], ["Ba", 0.7568, 0.3943, 0.5199], ["O", 0.8587, 0.222, 0.9178], ["O", 0.9393, 0.8376, 0.6415], ["Ba", 0.152, 0.2854, 0.4938], ["O", 0.6066, 0.5906, 0.4557], ["N", 0.4475, 0.9939, 0.0698], ["Zr", 0.1189, 0.1222, 0.2059], ["N", 0.0915, 0.1977, 0.8142], ["O", 0.6256, 0.165, 0.4823], ["O", 0.8002, 0.7183, 0.3907], ["O", 0.9298, 0.982, 0.8278], ["N", 0.913, 0.8225, 0.1996], ["O", 0.1213, 0.6776, 0.2366], ["Zr", 0.6149, 0.5548, 0.063], ["O", 0.5886, 0.3633, 0.3656], ["O", 0.6646, 0.7297, 0.6957], ["O", 0.7151, 0.0272, 0.2817], ["O", 0.5146, 0.2902, 0.8782], ["O", 0.1703, 0.5201, 0.4979], ["Zr", 0.4518, 0.4701, 0.8342], ["Zr", 0.0627, 0.8819, 0.4908], ["Zr", 0.5168, 0.6598, 0.6028], ["Zr", 0.8869, 0.0295, 0.6569], ["N", 0.8481, 0.6003, 0.6278], ["Zr", 0.1779, 0.3359, 0.9247], ["Zr", 0.4687, 0.4972, 0.3712], ["O", 0.7336, 0.6633, 0.1725], ["Zr", 0.7378, 0.5802, 0.7861], ["O", 0.5544, 0.8518, 0.2305], ["Zr", 0.7946, 0.7552, 0.5656], ["O", 0.1759, 0.9073, 0.8122], ["O", 0.2134, 0.8358, 0.5796], ["Zr", 0.9364, 0.6442, 0.2957], ["O", 0.303, 0.2758, 0.0409], ["O", 0.7169, 0.9723, 0.6366], ["Zr", 0.451, 0.1738, 0.0055], ["N", 0.0401, 0.7728, 0.9921], ["O", 0.4581, 0.2403, 0.1933], ["O", 0.3844, 0.6106, 0.7272], ["O", 0.8835, 0.6772, 0.8666], ["O", 0.4789, 0.0138, 0.3924], ["O", 0.1564, 0.2923, 0.2644], ["Zr", 0.984, 0.1073, 0.9558], ["O", 0.3867, 0.6213, 0.4783], ["O", 0.9351, 0.0549, 0.1178], ["O", 0.1492, 0.9944, 0.0629], ["Zr", 0.9429, 0.3125, 0.7601], ["Zr", 0.636, 0.7165, 0.3166], ["Ba", 0.9063, 0.3452, 0.1802], ["N", 0.3137, 0.5289, 0.2631], ["O", 0.6279, 0.4765, 0.8966], ["O", 0.6146, 0.8217, 0.4756], ["O", 0.0762, 0.2277, 0.0564], ["O", 0.006, 0.4042, 0.6246], ["Zr", 0.0125, 0.808, 0.8146]]}, "structure_after_r2scan": {"lattice_angstrom": [[11.581, 0.02, -0.044], [0.02, 11.233, 0.182], [-0.044, 0.182, 11.275]], "sites_fractional": [["O", 0.3378, 0.0766, 0.8679], ["Zr", 0.4823, 0.2135, 0.3686], ["Zr", 0.6646, 0.9956, 0.4562], ["Zr", 0.8334, 0.7437, 0.0451], ["O", 0.3305, 0.7584, 0.9176], ["O", 0.2952, 0.8364, 0.38], ["O", 0.7297, 0.8946, 0.015], ["Zr", 0.894, 0.9939, 0.2787], ["Zr", 0.2738, 0.7407, 0.7456], ["Zr", 0.2958, 0.927, 0.9735], ["O", 0.8621, 0.2045, 0.6421], ["N", 0.4445, 0.5306, 0.0119], ["Zr", 0.6922, 0.2972, 0.937], ["Zr", 0.3021, 0.3638, 0.1939], ["O", 0.6859, 0.6699, 0.9547], ["O", 0.065, 0.0399, 0.598], ["O", 0.5414, 0.5819, 0.2368], ["O", 0.9081, 0.4849, 0.3562], ["Zr", 0.6296, 0.9858, 0.1171], ["N", 0.1926, 0.5024, 0.0327], ["Zr", 0.365, 0.9342, 0.5266], ["Ba", 0.6018, 0.9103, 0.8168], ["O", 0.9325, 0.5802, 0.0976], ["O", 0.9771, 0.1559, 0.3029], ["N", 0.1108, 0.6631, 0.7603], ["Zr", 0.3809, 0.9288, 0.2439], ["O", 0.7871, 0.3975, 0.7846], ["Zr", 0.0323, 0.5846, 0.6048], ["O", 0.7095, 0.3843, 0.0898], ["Zr", 0.0819, 0.8433, 0.15], ["N", 0.6275, 0.141, 0.023], ["O", 0.0205, 0.4309, 0.8796], ["Zr", 0.3144, 0.6255, 0.0785], ["O", 0.8646, 0.9689, 0.4598], ["O", 0.5817, 0.5158, 0.6918], ["N", 0.0365, 0.7125, 0.4556], ["O", 0.2822, 0.0759, 0.2616], ["Zr", 0.2071, 0.0748, 0.7298], ["O", 0.0779, 0.9505, 0.3157], ["O", 0.3557, 0.337, 0.3839], ["N", 0.3079, 0.0868, 0.5847], ["Zr", 0.2245, 0.6509, 0.3848], ["Zr", 0.0474, 0.5845, 0.9648], ["O", 0.4343, 0.8326, 0.663], ["O", 0.2824, 0.8151, 0.1368], ["O", 0.3035, 0.3806, 0.81], ["Ba", 0.7526, 0.3981, 0.5196], ["O", 0.8597, 0.2159, 0.9189], ["O", 0.9457, 0.8409, 0.6363], ["Ba", 0.1465, 0.2917, 0.4853], ["O", 0.6027, 0.5878, 0.4604], ["N", 0.4444, 0.9886, 0.0679], ["Zr", 0.1215, 0.1262, 0.2013], ["N", 0.0937, 0.1998, 0.8094], ["O", 0.6188, 0.156, 0.4841], ["O", 0.7979, 0.7216, 0.3974], ["O", 0.9329, 0.9856, 0.8198], ["N", 0.9095, 0.8215, 0.2016], ["O", 0.1104, 0.6819, 0.2376], ["Zr", 0.621, 0.5436, 0.0715], ["O", 0.576, 0.3603, 0.38], ["O", 0.6654, 0.7299, 0.701], ["O", 0.7164, 0.023, 0.2764], ["O", 0.5174, 0.2849, 0.874], ["O", 0.1712, 0.5269, 0.4992], ["Zr", 0.457, 0.4632, 0.8357], ["Zr", 0.0735, 0.8846, 0.4903], ["Zr", 0.5182, 0.6641, 0.6048], ["Zr", 0.8925, 0.0346, 0.644], ["N", 0.8502, 0.604, 0.6342], ["Zr", 0.1791, 0.337, 0.9195], ["Zr", 0.4615, 0.4988, 0.375], ["O", 0.7376, 0.6565, 0.1797], ["Zr", 0.7378, 0.5804, 0.7912], ["O", 0.5487, 0.8471, 0.2371], ["Zr", 0.7945, 0.7627, 0.5706], ["O", 0.1809, 0.9075, 0.8116], ["O", 0.2159, 0.8366, 0.5891], ["Zr", 0.9362, 0.6493, 0.3028], ["O", 0.2976, 0.2684, 0.0396], ["O", 0.727, 0.9629, 0.6324], ["Zr", 0.4474, 0.1716, 0.005], ["N", 0.0398, 0.7779, 0.9908], ["O", 0.4565, 0.2442, 0.1921], ["O", 0.388, 0.6088, 0.7298], ["O", 0.8815, 0.6881, 0.8654], ["O", 0.4763, 0.0117, 0.3917], ["O", 0.1584, 0.2989, 0.2536], ["Zr", 0.9907, 0.1052, 0.9505], ["O", 0.3872, 0.6266, 0.4789], ["O", 0.9602, 0.0346, 0.1132], ["O", 0.1602, 0.0019, 0.0553], ["Zr", 0.9408, 0.3163, 0.76], ["Zr", 0.6376, 0.7107, 0.3202], ["Ba", 0.9157, 0.3543, 0.1773], ["N", 0.3156, 0.5433, 0.2562], ["O", 0.6291, 0.4711, 0.9029], ["O", 0.6107, 0.8176, 0.4825], ["O", 0.0723, 0.231, 0.05], ["O", 0.0057, 0.4057, 0.6218], ["Zr", 0.0114, 0.8123, 0.812]]}, "run_times": ["r²SCAN and HSE06 on the channel's crystal in our DFT code (4 atoms): 11 s on 16 vCPUs (Intel Xeon).", "melt, quench and vibrations of the glass with PET-MAD, 6 runs (101 atoms): 837 to 1,061 s each on 4 vCPUs (Intel Xeon).", "r²SCAN relaxation of the glass in our DFT code, 6 runs (101 atoms): 214 to 710 s each on 16 vCPUs (Intel Xeon).", "levels of the glass in our DFT code, once with HSE06 and twice with dielectric-dependent PBE0, 6 runs (101 atoms): 365 to 1,141 s each on 16 vCPUs (Intel Xeon).", "melt and quench of the insulator on the channel with PET-MAD, 10 runs (285 atoms): 1,297 to 2,014 s each on 16 vCPUs (AMD EPYC).", "r²SCAN relaxation of the stack in our DFT code, 10 runs (375 atoms): 410 to 1,495 s each on 16 vCPUs (Intel Xeon)."]}